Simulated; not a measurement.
{"formula": "AgNi2AuO4", "space_group": "P-6m2", "property": "orbital make-up of the electronic states", "method": {"name": "r²SCAN+U (U = 2.4 eV on Ni), with Löwdin's projections of the states", "program": "our DFT code", "known_error": "In our tests on eleven compounds of Cr to Ni, VASP's U, which acts on other orbitals than our DFT code's, gave the d states 1 to 9 points more of the valence edge, in one made the lowest empty state another band's, and moved the d states' centre up by up to 0.4 eV and the anion's p down by up to 0.6 in the five where those were compared, while another choice of orbitals often changes a share by 10 to 60% of itself."}, "notes": ["Our DFT code projects the states on free atoms' orbitals, made orthogonal by Löwdin's method, and our own script averages over energy, so counts and shares are approximate.", "A shell's centre is the mean energy of the middle 80% of its filled states, over all its element's atoms, and its marks are the means around their 10% and 90% points. Its count includes its share of the bonds, so a formally empty shell has one too.", "What a shell has below the lowest energy that is counted, as in the 2s bands of N, O and F, is left out, so its count can be short.", "Energies are from the Fermi level, and states are counted down to −12 eV. A shell may have gaps between its marks, so its centre is a mean and needn't be a level. Weight in a distant band can pull a mark far out, and the centre too.", "The U lowers the filled states of the shell that it acts on and raises the empty ones, so these figures depend on its size.", "Densities of states are of both spins, and are converged to about 5%, except beside narrow peaks and in dips. Those at the Fermi level are averaged over about 0.1 eV, so beside a steep edge they take in its tail.", "The rest of the states lies in shells that aren't named, such as most elements' outer s, or in no orbital, as between the atoms. Most metals' empty p shells aren't projected on, so their neighbours' counts and shares take in part of that weight.", "These states are calculated without spin–orbit coupling, which would split Au 5d.", "The remaining notes are on the crystal's structure and ground state.", "r²SCAN+U can choose the wrong magnetic order, or give one to a crystal that really has none."], "caution": "The crystal's structure or ground state is in some doubt; see the notes after the results.", "structure": {"cell": {"a": 2.965, "c": 12.115}, "sites": [["Ag", "1a", 0, 0, 0], ["Ni", "2h", "1/3", "2/3", 0.2509], ["Au", "1f", "2/3", "1/3", 0.5], ["O", "2g", 0, 0, 0.1694], ["O", "2i", "2/3", "1/3", 0.3343]], "relaxed_in": "r²SCAN+U (U = 2.4 eV on Ni)", "starting_structure": "a calculated one from the Open Quantum Materials Database"}, "values": {"filled_shells": {"Ag 4d": {"electrons_per_atom": 9.6, "centre_eV": -3.88, "lower_mark_eV": -5.5, "upper_mark_eV": -2.1}, "Ni 3d": {"electrons_per_atom": 8.1, "centre_eV": -3.42, "lower_mark_eV": -6.2, "upper_mark_eV": -1.6}, "Au 5d": {"electrons_per_atom": 9.3, "centre_eV": -3.91, "lower_mark_eV": -6.3, "upper_mark_eV": -1.7}, "O 2p": {"electrons_per_atom": 5.0, "centre_eV": -4.07, "lower_mark_eV": -6.8, "upper_mark_eV": -1.2}}, "states_at_the_fermi_level_per_eV_per_atom": 0.44, "mean_states_per_eV_per_atom_in_ranges_from_the_fermi_level": {"−1.5 to 0 eV": 0.44, "−0.3 to 0 eV": 0.42, "0 to 0.3 eV": 0.44, "0 to 1.5 eV": 0.17}, "shares_at_the_fermi_level_percent": {"O 2p": 52, "Ni 3d": 22, "Au 5d": 13, "Ag 4d": 5, "the rest": 8}, "states_at_the_fermi_level_per_eV_per_atom_of_its_element": {"Ag 4d": 0.18, "Ni 3d": 0.38, "Au 5d": 0.46, "O 2p": 0.46}}, "ground_state": {"method": "r²SCAN+U", "program": "our DFT code", "energy_above_hull_meV_per_atom": 6, "magnetic_order": "ferromagnetic"}, "notes_on_the_results": {"notes": ["Within 1.5 eV of the Fermi level the density of states, per eV and atom and averaged over about 0.1 eV, is highest (0.70) at the lower end of that range. Within 1.5 eV of the Fermi level it is lowest (0.000) at +1.45 eV.", "The remaining notes are on the crystal's structure and ground state.", "The electrons with a U may settle in several states, and this is the lowest that a search found in this cell.", "The crystal comes out as a metal with its U, which suits insulators: a U favours moments, and an order of charges or orbitals that would open a gap can be missed."]}, "run_times": {"this_property": ["Our DFT code, r²SCAN+U single point with density of states (8 atoms, 588 k-points, 3,750-point k-mesh for the density of states, spin-polarised): 53 s on 16 vCPUs (Intel Xeon)."]}}